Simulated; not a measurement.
{"formula": "LaOF", "space_group": "R-3m", "property": "point defect", "of": {"defect": "O vacancy"}, "method": {"name": "HSE06 supercell at one k-point, with the atoms held where r²SCAN left them after a search in PBEsol, and corrected for its size", "program": "VASP 6.6.1, with our DFT code for the band gap and the permittivities, and pydefect 0.10.1 for the correction", "known_error": "Seven anion vacancies' levels were 0.5 eV from measured ones on average."}, "notes": ["Charges from +2 to 0 were calculated, in a supercell of 66 atoms whose images lie 10.7 Å apart. There, at one mean-value k-point, away from Γ, VASP relaxed six defect structures with PBEsol, and then, with r²SCAN, the best at each charge that the defect held. A relaxation stops, often at its first step in the second functional, once it is predicted to gain under 4 meV more in the first or 8 meV in the second, and that gain is counted. One that runs out of steps may have up to 50 meV left. The size correction (after Kumagai and Oba) uses a static permittivity of 12.7 to 14.7 by axis.", "The remaining notes are on the crystal's structure and ground state.", "The gap in r²SCAN is typically 20 to 30% too narrow, by our tests."], "caution": "Some of these results are doubtful; see the notes after them.", "values": {"host_band_gap_eV": 5.85, "stable_charges": [2, 1, 0], "further_charges_may_be_stable": true, "transition_levels": [{"charges": "+2/+1", "above_valence_band_eV": 3.63, "below_conduction_band_eV": 2.22}, {"charges": "+1/0", "above_valence_band_eV": 4.62, "below_conduction_band_eV": 1.23}]}, "structure": {"cell": {"a": 4.049, "c": 20.224}, "sites": [["La", "6c", 0, 0, 0.2419], ["O", "6c", 0, 0, 0.1228], ["F", "6c", 0, 0, 0.3706]], "relaxed_in": "r²SCAN", "starting_structure": "a calculated one from the Materials Project"}, "ground_state": {"method": "r²SCAN", "program": "our DFT code", "energy_above_hull_meV_per_atom": 0, "magnetic_order": "none"}, "notes_on_the_results": {"notes": ["VASP then ran HSE06 on three of the defect's structures and on the perfect cell, with the atoms held. Those are the states that were stable in r²SCAN or might become so, and the hybrid hasn't tested any other charge. The valence-band top is the perfect cell's highest level, moved by r²SCAN's step from its k-point to the true top, and the gap of 5.9 eV is HSE06's by our DFT code.", "As the Fermi level rises through the gap, the defect's charge goes from +2 to +1, then 0. (+2/+1) lies 3.63 eV above the valence-band top and 2.22 eV below the conduction-band bottom. (+1/0) lies 4.62 eV above the valence-band top and 1.23 eV below the conduction-band bottom. No negative state was found to be stable in the gap.", "Counting from the valence-band top, the study from r²SCAN's energies, in the same gap, has (+2/+1) at 3.50 eV; (+1/0) at 4.62 eV.", "At a charge of +2, its 4 nearest La (at first 2.42 Å away) move about 0.2 Å outwards, its 3 nearest F (at first 2.91 Å away) move about 0.3 Å inwards, and its 3 nearest O (at first 2.93 Å away) move about 0.2 Å inwards. At a charge of +1, with one unpaired electron and 88% of the atoms' spin on four La, its 4 nearest La (at first 2.42 Å away) move about 0.1 Å outwards, its 3 nearest F (at first 2.91 Å away) move about 0.1 Å inwards, and its 3 nearest O (at first 2.93 Å away) move about 0.1 Å inwards. At a charge of 0, its 4 nearest La (at first 2.42 Å away) move about 0.05 Å outwards, its 3 nearest F (at first 2.91 Å away) move by under 0.05 Å on average, and its 3 nearest O (at first 2.93 Å away) move about 0.05 Å inwards.", "Much of the conduction-band bottom lies on La, whose 4f levels r²SCAN misplaces, so the defect's levels are less sure than usual. No run was made at a negative charge, since the search stops where PBEsol shows no level of the defect's own for more electrons, so such a state isn't ruled out.", "The study in r²SCAN has these doubts, which the hybrid hasn't tested. With the Fermi level at the valence-band top, F on O's site and a distant vacancy of F together cost 0.8 eV less, so there this vacancy may turn into such a pair.", "HSE06 often makes so wide a gap too narrow, by a few tenths of an eV or, in the widest, by over 2 eV, so levels may lie further from one edge or both than is given, and one just inside the true gap may be missed."]}, "run_times": {"this_property": ["Our DFT code, r²SCAN single point (6 atoms, 108 k-points): 5 s on 4 vCPUs (AMD EPYC).", "Our DFT code, HSE06 single point with band energies (6 atoms, 64 k-points, bands at 1 k-point): 16 s on 16 vCPUs (AMD EPYC).", "Our DFT code, r²SCAN single point with band energies (6 atoms, 196 k-points, bands at 4 k-points): 5 s on 4 vCPUs (AMD EPYC).", "Our DFT code, r²SCAN DFPT Γ-point phonons, permittivity and Born charges with their ground state (6 atoms, 108 k-points, further k-points of its own for the field's response): 23 s on 4 vCPUs (AMD EPYC).", "pydefect, finite-size charge corrections, 8 runs: 2 s each on 4 vCPUs, summing to 16 s.", "Its runs, timed or not, include those on the perfect crystal, and the semilocal search for the defect's structures."]}}